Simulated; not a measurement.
{"material": "amorphous Al₂O₃", "defect": "interstitial C", "method": "These results are calculated by density functional theory, in the hybrid HSE06 unless a key names another functional. The film is modelled by 6 periodic cells, with no surface, which were chosen from 8 for a low energy and a wide gap. First the learned potential PET-MAD-S 1.6 quenched them from the melt at about 60 K/ps, with springs to keep hot anions from pairing. r²SCAN then aged each by keeping whichever of over 100 local disturbances lowered it, and r²SCAN+rVV10 relaxed it to zero stress. Plain r²SCAN then relaxed its atoms once more. Each site is a random hollow of a cell. The film only relaxes about the defect, and isn't melted or annealed with it, so an impurity that was there during growth may be bonded otherwise. The search can move the defect by a bond or more, and to another place at each charge. Our plane-wave PAW DFT code relaxed each charge at fixed volume and spin, first in r²SCAN (500 eV) from distorted starts and from the neighbouring charges' structures, and then in HSE06 (450 eV) from the best of those, at the k-point (¼, ¼, ¼), with Γ too for the band edges. Spin–orbit coupling and zero-point motion are left out. Charged cells have Kumagai and Oba's correction, and vertical levels that of Gake et al., both in our own code, with the film's dielectric constants from perturbation theory in r²SCAN, at Γ in one to three of its cells.", "known_error": "In our tests, mostly on vacancies, H and main-group guests in oxides and nitrides, a site's thermodynamic level in HSE06 moved by 0.05 eV in VASP at the same structures (root mean square), by 0.2 in a cell four times as large, and by 0.2 with 60% more starts, which moved a mean of six sites by 0.1. Most hardly moved, and a few by 1 eV or more. Those starts moved HSE06's vertical levels by 0.4 eV, and formation energies in both HSE06 and r²SCAN by 0.2, apart from two sites in Si₃N₄. Where we compared them, HSE06's gaps of such cells lay from about 1.5 eV under measured ones (SiO₂ and AlN) to about 1 over (Nb₂O₅), so whether a level near an edge is in a real film's gap isn't settled.", "check_against_measurements": "In HSE06, eleven vertical levels in amorphous oxides were 0.9 eV from measured absorption, photoemission and detrapping energies (root mean square), which misses our bar of 0.6, though an absorption also has the attraction that these leave out. The error in a change was 1.2 eV, against 2.1 for predicting none. HSE06's thermodynamic levels in two silicate glasses failed against redox potentials in melts: under 80% of pairs were in order, and changes were worse than predicting none. A melt compensates each charge and these cells don't, and the errors follow the defect's charge, by about 1 eV for each unit.", "definitions": "A level is the Fermi level at which two relaxed charges are equal in energy, whatever barrier lies between them. A vertical level keeps the atoms of its first charge, and has no attraction between electron and hole. Each method's edges are its own highest filled and lowest empty levels of the same cell with nothing added. They can be tail states, and they and the film's own traps can lie on the miscoordinated atoms that a fast quench leaves. U is the level at which a charge gains an electron less that at which it loses one. It is given only at sites where every carrier is on or beside the defect, and the spin on the C changes in both steps with no bond between anions made or broken, so its mean needn't be the difference of the mean levels. A carrier counts as spread if under about half of it lies in a sphere of 15 atoms' volume. So small a cell can't hold a shallow, hydrogen-like state. A state with no unpaired electron is spin-restricted. Each method has its own state of each charge, which is the lowest that it found, except that one with a spread carrier has to be 0.7 eV lower to count, and one with a carrier trapped elsewhere 0.5 eV. Charges that weren't tried can be lower, as the film itself can trap further carriers. A bond is any contact within 0.45 Å of the covalent radii's sum that no third atom bridges at over 80°. Formation energies have the Fermi level at the method's own valence edge, and exchange atoms with graphite. They leave out what the glass itself gained, where undoing the defect shows a gain. If the C held all the change, its formal valence would be the charge. An atom's spin or share is that in its Voronoi cell.", "charges_tried": ["+3", "+2", "+1", "0", "−1", "−2", "−3"], "charges_left_out_as_too_large_for_the_cell": ["+4", "−4"], "site": "3 of 6", "place_angstrom": [1.92, 10.03, 8.67], "the_host_cells_atoms_by_number_of_bonds_in_r2scan": {"Al": {"4": 24, "5": 19, "6": 1}, "O": {"2": 4, "3": 59, "4": 3}}, "structure_before_relaxing_made_from_the_r2scan_host": {"lattice_angstrom": [[10.36, -0.039, 0.271], [-0.034, 10.699, -0.003], [0.277, 0.0, 10.578]], "positions_angstrom": {"Al1": [6.64, 3.49, 2.89], "Al2": [4.87, 0.6, 7.61], "Al3": [2.27, 4.06, 1.76], "Al4": [3.29, 3.56, 9.6], "Al5": [0.26, 8.84, 6.88], "Al6": [3.86, 2.22, 3.16], "Al7": [3.17, 7.87, 3.93], "Al8": [5.97, -0.2, 2.23], "Al9": [10.06, 8.43, 10.14], "Al10": [8.07, 2.17, 9.55], "Al11": [4.71, -0.04, 4.65], "Al12": [8.14, 10.13, 8.16], "Al13": [0.46, 6.26, 5.13], "Al14": [3.46, 5.35, 4.43], "Al15": [5.37, 5.02, 0.51], "Al16": [1.55, 4.8, 7.58], "Al17": [7.13, 4.72, 5.48], "Al18": [10.1, 0.79, 10.67], "Al19": [1.89, 7.46, 0.78], "Al20": [8.29, 7.27, 4.02], "Al21": [7.85, 9.95, 4.78], "Al22": [5.95, 6.98, 3.01], "Al23": [2.87, 0.37, 9.79], "Al24": [0.23, 5.87, 2.11], "Al25": [1.54, 1.74, 7.71], "Al26": [4.91, 2.13, 0.48], "Al27": [2.73, 7.64, 8.69], "Al28": [7.89, 6.03, 0.9], "Al29": [6.01, 8.45, 6.64], "Al30": [8.56, 1.35, 2.71], "Al31": [9.77, 3.57, 4.16], "Al32": [2.48, 9.98, 6.29], "Al33": [5.62, 10.11, 9.77], "Al34": [0.95, 1.42, 2.79], "Al35": [4.57, 7.96, 0.97], "Al36": [2.71, 10.08, 2.18], "Al37": [9.54, 3.67, 7.27], "Al38": [4.51, 5.61, 7.4], "Al39": [10.14, 9.27, 2.44], "Al40": [4.81, 3.06, 5.75], "Al41": [7.15, 7.49, 9.43], "Al42": [9.93, 0.85, 5.75], "Al43": [10.46, 4.06, 10.46], "Al44": [6.22, 3.58, 8.28], "O45": [9.73, 6.1, 3.99], "O46": [8.01, 3.18, 8.09], "O47": [0.76, 10.31, 5.93], "O48": [9.71, 9.16, 8.56], "O49": [5.12, 10.07, 6.33], "O50": [7.03, 6.0, 4.34], "O51": [5.39, 2.39, 2.24], "O52": [5.5, 8.72, 2.36], "O53": [8.98, 8.91, 3.73], "O54": [2.1, 6.56, 4.51], "O55": [1.24, 0.91, 9.28], "O56": [1.8, 3.81, 10.6], "O57": [6.08, 3.57, 4.6], "O58": [1.96, 5.85, 1.54], "O59": [8.75, 4.0, 5.64], "O60": [3.99, 3.88, 0.65], "O61": [2.33, 10.07, 0.54], "O62": [8.89, 0.64, 4.27], "O63": [9.52, 5.29, 1.0], "O64": [4.83, 7.33, 7.3], "O65": [8.72, 0.54, 9.47], "O66": [9.81, 9.76, 0.74], "O67": [3.24, 9.4, 4.8], "O68": [7.5, 0.5, 1.72], "O69": [6.82, 5.84, 10.0], "O70": [4.52, 6.76, 4.11], "O71": [0.61, 4.18, 2.72], "O72": [6.48, 0.24, 8.48], "O73": [6.27, 4.9, 6.99], "O74": [6.35, -0.06, 4.04], "O75": [3.4, 4.04, 3.31], "O76": [10.36, 2.04, 7.15], "O77": [5.26, 6.37, 12.15], "O78": [8.5, 10.51, 6.46], "O79": [2.94, 0.8, 7.09], "O80": [3.82, 1.87, 9.85], "O81": [7.62, 7.09, 2.31], "O82": [2.41, 2.12, 2.14], "O83": [4.13, 1.72, 4.85], "O84": [1.13, 10.33, 2.92], "O85": [2.72, 6.01, 7.96], "O86": [10.08, 7.45, 6.29], "O87": [6.79, 4.61, 1.56], "O88": [3.88, 4.59, 5.97], "O89": [6.04, 8.53, 10.32], "O90": [5.19, 0.34, 0.63], "O91": [4.09, 0.24, 2.92], "O92": [7.08, 8.35, 5.21], "O93": [0.41, 2.14, 4.32], "O94": [2.04, 8.68, 7.39], "O95": [2.98, 8.29, 2.2], "O96": [10.09, 1.34, 1.84], "O97": [8.33, 3.04, 3.17], "O98": [6.45, 2.78, 9.97], "O99": [4.09, 10.17, 8.88], "O100": [7.21, 8.49, 7.98], "O101": [10.36, 4.52, 8.72], "O102": [8.67, 7.4, 10.3], "O103": [3.35, 7.56, -0.3], "O104": [0.7, 4.76, 6.04], "O105": [5.34, 2.32, 7.24], "O106": [2.33, 3.29, 8.04], "O107": [1.25, 7.65, 9.76], "O108": [4.68, 4.48, 8.83], "O109": [9.48, 2.62, 10.47], "O110": [10.73, 7.66, 2.03], "C111": [1.92, 10.03, 8.67]}}, "gap_in_hse06_ev": 5.53, "gap_in_r2scan_ev": 4.41, "levels": [{"charges": "+3/+2", "above_valence_edge_in_hse06_ev": 1.1, "below_conduction_edge_in_hse06_ev": 4.43, "above_valence_edge_in_r2scan_ev": 0.18}, {"charges": "+2/+1", "above_valence_edge_in_hse06_ev": 3.3, "below_conduction_edge_in_hse06_ev": 2.22, "above_valence_edge_in_r2scan_ev": 2.31}, {"charges": "+1/0", "above_valence_edge_in_hse06_ev": 2.26, "below_conduction_edge_in_hse06_ev": 3.26, "above_valence_edge_in_r2scan_ev": 1.37}, {"charges": "0/−1", "above_valence_edge_in_hse06_ev": 3.58, "below_conduction_edge_in_hse06_ev": 1.95, "above_valence_edge_in_r2scan_ev": 2.6}, {"charges": "−1/−2", "above_valence_edge_in_hse06_ev": 4.44, "below_conduction_edge_in_hse06_ev": 1.09, "above_valence_edge_in_r2scan_ev": 3.62}, {"charges": "−2/−3", "above_valence_edge_in_hse06_ev": 4.66, "below_conduction_edge_in_hse06_ev": 0.87, "above_valence_edge_in_r2scan_ev": 3.48}, {"charges": "+2/0", "above_valence_edge_in_hse06_ev": 2.78, "below_conduction_edge_in_hse06_ev": 2.74, "above_valence_edge_in_r2scan_ev": 1.84}], "vertical_levels": [{"from_charge": "+3", "to_charge": "+2", "above_valence_edge_in_hse06_ev": 4.71, "below_conduction_edge_in_hse06_ev": 0.81}, {"from_charge": "+2", "to_charge": "+1", "above_valence_edge_in_hse06_ev": 5.24, "below_conduction_edge_in_hse06_ev": 0.29}, {"from_charge": "+1", "to_charge": "+2", "above_valence_edge_in_hse06_ev": 0.95, "below_conduction_edge_in_hse06_ev": 4.57}, {"from_charge": "+1", "to_charge": "0", "above_valence_edge_in_hse06_ev": 5.76, "below_conduction_edge_in_hse06_ev": -0.23, "notes_on_hse06": ["Here it lies within the conduction band."]}, {"from_charge": "0", "to_charge": "+1", "above_valence_edge_in_hse06_ev": 0.39, "below_conduction_edge_in_hse06_ev": 5.13}, {"from_charge": "0", "to_charge": "−1", "above_valence_edge_in_hse06_ev": 5.29, "below_conduction_edge_in_hse06_ev": 0.23}, {"from_charge": "−1", "to_charge": "0", "above_valence_edge_in_hse06_ev": 1.97, "below_conduction_edge_in_hse06_ev": 3.56}, {"from_charge": "−1", "to_charge": "−2", "above_valence_edge_in_hse06_ev": 6.69, "below_conduction_edge_in_hse06_ev": -1.16, "notes_on_hse06": ["Here it lies within the conduction band."]}, {"from_charge": "−2", "to_charge": "−1", "above_valence_edge_in_hse06_ev": 2.35, "below_conduction_edge_in_hse06_ev": 3.17}, {"from_charge": "−3", "to_charge": "−2", "above_valence_edge_in_hse06_ev": 1.67, "below_conduction_edge_in_hse06_ev": 3.85}], "u_by_charge_in_hse06_ev": {"+2": 2.2, "+1": -1.04, "0": 1.32, "−1": 0.86, "−2": 0.22}, "states_in_hse06": [{"charge": "+3", "unpaired_electrons": 1, "carriers": "on or beside the defect", "lowest_of_the_charges_tried_at_fermi_levels": "below 1.10 eV", "formation_energy_in_r2scan_ev": 0.77, "correction_included_in_hse06_ev": 2.32, "bonds_of_the_added_C": "O at 1.32, O at 1.36, O at 1.40 Å", "atoms_with_most_spin": [{"atom": "C111", "spin": 0.61}, {"atom": "O48", "spin": 0.11, "from_the_added_atom_angstrom": 1.3, "bonds": "C at 1.32, Al at 1.77 Å"}, {"atom": "O107", "spin": 0.11, "from_the_added_atom_angstrom": 1.4, "bonds": "C at 1.36, Al at 1.80, Al at 2.30 Å"}], "unpaired_electrons_tried_in_either_method": [1], "starts": {"HSE06": 1, "r²SCAN": 20}, "largest_force_ev_per_angstrom": 0.031, "relaxed_positions_of_atoms_that_moved_over_0.15_angstrom": {"Al2": [4.71, 0.62, 7.65], "Al5": [-0.55, 9.03, 6.28], "Al9": [10.08, 8.16, 10.73], "Al12": [7.84, 10.27, 8.15], "Al19": [2.04, 7.57, 0.9], "Al20": [8.45, 7.23, 4.1], "Al21": [7.74, 9.95, 4.66], "Al24": [0.24, 5.73, 1.97], "Al27": [3.39, 7.66, 8.57], "Al32": [2.29, 9.94, 6.29], "Al34": [0.95, 1.56, 2.71], "Al39": [10.13, 9.45, 2.45], "Al42": [10.0, 0.98, 5.65], "O45": [9.83, 5.9, 3.85], "O47": [0.65, 10.24, 5.76], "O48": [10.21, 8.81, 8.27], "O61": [2.23, 9.94, 0.55], "O62": [8.79, 0.7, 4.38], "O64": [4.87, 7.36, 7.49], "O71": [0.62, 4.02, 2.51], "O72": [6.32, 0.28, 8.56], "O78": [8.55, 10.28, 6.52], "O79": [2.83, 0.71, 7.13], "O86": [9.7, 7.47, 5.76], "O94": [2.11, 8.6, 7.53], "O99": [3.99, 10.0, 8.9], "O107": [1.21, 7.89, 9.49], "O110": [10.65, 7.74, 1.74], "C111": [1.09, 8.78, 8.46]}}, {"charge": "+2", "unpaired_electrons": 0, "carriers": "on or beside the defect", "lowest_of_the_charges_tried_at_fermi_levels": "above 1.10 eV and below 2.78 eV", "formation_energy_in_r2scan_ev": 0.95, "correction_included_in_hse06_ev": 1.15, "bonds_of_the_added_C": "O at 1.27, O at 1.29, Al at 1.94 Å", "unpaired_electrons_tried_in_either_method": [0, 2], "starts": {"HSE06": 1, "r²SCAN": 33}, "largest_force_ev_per_angstrom": 0.025, "relaxed_positions_of_atoms_that_moved_over_0.15_angstrom": {"Al5": [-0.5, 9.05, 6.5], "Al9": [9.77, 8.45, 10.06], "Al12": [7.95, 10.12, 8.2], "Al19": [2.07, 7.58, 0.98], "Al20": [8.51, 7.28, 4.23], "Al22": [6.12, 7.12, 3.28], "Al27": [3.62, 7.43, 8.7], "Al28": [8.01, 6.06, 1.12], "Al31": [9.8, 3.71, 4.07], "Al32": [2.18, 9.97, 6.21], "Al35": [4.75, 7.94, 1.14], "Al38": [4.56, 5.38, 7.35], "Al41": [7.0, 7.4, 9.41], "Al42": [9.93, 1.03, 5.65], "Al44": [6.21, 3.43, 8.24], "O45": [9.86, 5.92, 3.94], "O47": [0.55, 10.33, 5.75], "O48": [9.43, 9.08, 8.48], "O50": [7.18, 6.02, 4.49], "O52": [5.62, 8.77, 2.46], "O61": [2.29, 9.84, 0.55], "O62": [8.73, 0.78, 4.39], "O69": [6.32, 5.87, 9.75], "O70": [4.58, 6.8, 4.27], "O71": [0.69, 4.11, 2.58], "O73": [6.24, 4.72, 6.92], "O77": [5.45, 6.39, 12.37], "O78": [8.46, 10.23, 6.46], "O79": [2.81, 0.64, 7.11], "O81": [7.79, 7.11, 2.48], "O85": [2.86, 5.9, 8.08], "O86": [9.72, 7.52, 5.87], "O87": [6.89, 4.63, 1.43], "O92": [6.96, 8.36, 5.08], "O94": [1.43, 8.65, 7.28], "O95": [3.1, 8.32, 2.32], "O100": [7.08, 8.42, 7.97], "O102": [8.53, 7.24, 10.31], "O103": [3.47, 7.47, -0.13], "O104": [0.69, 4.9, 6.16], "O105": [5.36, 2.16, 7.16], "O107": [1.09, 7.9, 9.37], "O108": [4.63, 4.19, 8.66], "C111": [1.87, 8.19, 8.4]}}, {"charge": "+1", "unpaired_electrons": 1, "carriers": "on or beside the defect", "formation_energy_in_r2scan_ev": 3.26, "correction_included_in_hse06_ev": 0.36, "bonds_of_the_added_C": "O at 1.40, O at 1.40, Al at 1.92 Å", "atoms_with_most_spin": [{"atom": "C111", "spin": 0.63}, {"atom": "O107", "spin": 0.11, "from_the_added_atom_angstrom": 1.4, "bonds": "C at 1.40, Al at 1.79, Al at 2.16 Å"}, {"atom": "O94", "spin": 0.11, "from_the_added_atom_angstrom": 1.4, "bonds": "C at 1.40, Al at 1.83, Al at 1.97 Å"}], "other_minima": [{"uncorrected_energy_over_this_in_hse06_ev": 0.23, "unpaired_electrons": 1}], "unpaired_electrons_tried_in_either_method": [1], "starts": {"HSE06": 2, "r²SCAN": 29}, "largest_force_ev_per_angstrom": 0.03, "relaxed_positions_of_atoms_that_moved_over_0.15_angstrom": {"Al5": [-0.4, 9.02, 6.56], "Al9": [9.84, 8.42, 10.11], "Al19": [1.98, 7.63, 0.78], "Al20": [8.48, 7.3, 4.26], "Al22": [6.09, 7.1, 3.25], "Al23": [2.79, 0.13, 9.69], "Al27": [3.56, 7.49, 8.66], "Al28": [8.0, 6.05, 1.13], "Al31": [9.8, 3.73, 4.07], "Al32": [2.18, 9.91, 6.28], "Al35": [4.69, 7.93, 1.14], "Al38": [4.53, 5.4, 7.36], "Al41": [7.02, 7.4, 9.45], "Al42": [9.93, 1.01, 5.67], "O45": [9.83, 5.92, 3.95], "O47": [0.59, 10.35, 5.75], "O48": [9.46, 9.05, 8.53], "O50": [7.15, 6.03, 4.5], "O52": [5.58, 8.75, 2.48], "O61": [2.28, 9.82, 0.5], "O62": [8.71, 0.79, 4.42], "O69": [6.37, 5.84, 9.76], "O71": [0.71, 4.14, 2.6], "O73": [6.23, 4.73, 6.93], "O77": [5.43, 6.37, 12.35], "O78": [8.52, 10.22, 6.49], "O79": [2.79, 0.6, 7.19], "O80": [3.74, 1.71, 9.86], "O81": [7.76, 7.1, 2.5], "O85": [2.85, 5.93, 8.05], "O86": [9.7, 7.52, 5.87], "O94": [1.39, 8.57, 7.24], "O99": [4.17, 10.04, 8.9], "O100": [7.07, 8.43, 8.01], "O102": [8.54, 7.24, 10.34], "O103": [3.5, 7.46, -0.17], "O104": [0.68, 4.91, 6.17], "O105": [5.37, 2.17, 7.17], "O107": [1.14, 7.85, 9.53], "O108": [4.61, 4.19, 8.67], "C111": [1.91, 8.47, 8.54]}}, {"charge": "0", "unpaired_electrons": 0, "carriers": "on or beside the defect", "lowest_of_the_charges_tried_at_fermi_levels": "above 2.78 eV and below 3.58 eV", "formation_energy_in_r2scan_ev": 4.63, "bonds_of_the_added_C": "O at 1.29, Al at 1.96, Al at 1.97 Å", "unpaired_electrons_tried_in_either_method": [0, 2], "starts": {"HSE06": 1, "r²SCAN": 36}, "largest_force_ev_per_angstrom": 0.011, "relaxed_positions_of_atoms_that_moved_over_0.15_angstrom": {"Al5": [-0.39, 8.92, 6.43], "Al15": [5.37, 5.1, 0.64], "Al20": [8.43, 7.26, 4.18], "Al22": [6.05, 7.11, 3.2], "Al27": [2.81, 7.44, 8.9], "Al31": [9.78, 3.72, 4.1], "Al32": [2.35, 10.03, 6.21], "O45": [9.81, 5.77, 3.97], "O47": [0.66, 10.27, 5.79], "O48": [9.67, 9.04, 8.44], "O62": [8.76, 0.73, 4.39], "O71": [0.63, 4.01, 2.53], "O77": [5.35, 6.42, 12.33], "O78": [8.57, 10.18, 6.45], "O85": [2.79, 5.84, 8.16], "O86": [9.51, 7.46, 5.73], "O92": [6.91, 8.38, 5.08], "O94": [1.17, 7.78, 6.85], "O103": [3.41, 7.47, -0.14], "C111": [2.17, 8.43, 7.33]}}, {"charge": "−1", "unpaired_electrons": 1, "carriers": "on or beside the defect", "lowest_of_the_charges_tried_at_fermi_levels": "above 3.58 eV and below 4.44 eV", "formation_energy_in_r2scan_ev": 7.23, "correction_included_in_hse06_ev": 0.06, "bonds_of_the_added_C": "O at 1.44, Al at 1.89, Al at 1.92 Å", "atoms_with_most_spin": [{"atom": "C111", "spin": 0.75}], "unpaired_electrons_tried_in_either_method": [1, 3], "starts": {"HSE06": 1, "r²SCAN": 33}, "largest_force_ev_per_angstrom": 0.035, "relaxed_positions_of_atoms_that_moved_over_0.15_angstrom": {"Al5": [-0.37, 8.87, 6.46], "Al13": [0.48, 6.43, 5.32], "Al15": [5.37, 5.11, 0.64], "Al20": [8.46, 7.22, 4.18], "Al22": [6.06, 7.16, 3.21], "Al27": [2.71, 7.46, 8.87], "Al31": [9.81, 3.77, 4.14], "Al32": [2.33, 9.93, 6.22], "O45": [9.84, 5.79, 4.02], "O47": [0.64, 10.24, 5.78], "O48": [9.65, 9.06, 8.46], "O62": [8.76, 0.73, 4.38], "O64": [4.95, 7.15, 7.26], "O67": [3.18, 9.49, 4.68], "O71": [0.64, 4.02, 2.55], "O73": [6.25, 4.7, 6.95], "O77": [5.36, 6.44, 12.32], "O78": [8.56, 10.19, 6.44], "O85": [2.79, 5.8, 8.2], "O86": [9.39, 7.45, 5.75], "O92": [6.86, 8.37, 5.02], "O94": [1.04, 7.66, 6.71], "O107": [1.23, 7.57, 9.91], "O108": [4.72, 4.32, 8.77], "O110": [10.77, 7.66, 2.2], "C111": [2.16, 8.36, 7.26]}}, {"charge": "−2", "unpaired_electrons": 0, "carriers": "on or beside the defect", "lowest_of_the_charges_tried_at_fermi_levels": "above 4.44 eV and below 4.66 eV", "formation_energy_in_r2scan_ev": 10.85, "correction_included_in_hse06_ev": 0.55, "bonds_of_the_added_C": "O at 1.52, Al at 1.89, Al at 1.93, Al at 2.01 Å", "other_minima": [{"uncorrected_energy_over_this_in_hse06_ev": 0.37, "unpaired_electrons": 0}, {"uncorrected_energy_over_this_in_hse06_ev": 0.99, "unpaired_electrons": 2}], "unpaired_electrons_tried_in_either_method": [0, 2], "starts": {"HSE06": 3, "r²SCAN": 36}, "largest_force_ev_per_angstrom": 0.011, "relaxed_positions_of_atoms_that_moved_over_0.15_angstrom": {"Al5": [-0.46, 8.85, 6.52], "Al7": [3.38, 7.73, 5.48], "Al12": [8.01, 10.04, 8.22], "Al13": [0.45, 6.44, 5.4], "Al15": [5.37, 5.17, 0.58], "Al20": [8.44, 7.24, 4.23], "Al22": [6.01, 7.27, 3.28], "Al24": [0.37, 5.86, 2.19], "Al27": [2.64, 7.51, 8.78], "Al28": [8.02, 6.1, 1.17], "Al31": [9.83, 3.79, 4.14], "Al32": [2.25, 9.98, 6.23], "Al36": [2.74, 9.94, 2.38], "Al38": [4.51, 5.47, 7.33], "Al41": [7.0, 7.42, 9.47], "Al42": [9.99, 0.98, 5.66], "O45": [9.88, 5.84, 4.06], "O47": [0.55, 10.28, 5.86], "O48": [9.52, 9.01, 8.53], "O52": [5.6, 8.84, 2.37], "O54": [2.14, 6.5, 4.77], "O61": [2.26, 10.26, 0.74], "O62": [8.73, 0.79, 4.45], "O64": [4.81, 7.17, 6.81], "O69": [6.4, 5.84, 9.74], "O70": [4.51, 6.89, 4.27], "O71": [0.7, 4.08, 2.6], "O73": [6.26, 4.75, 6.93], "O77": [5.44, 6.46, 12.32], "O78": [8.44, 10.1, 6.47], "O81": [7.74, 7.15, 2.51], "O85": [2.79, 5.82, 8.17], "O86": [9.29, 7.41, 5.83], "O87": [6.89, 4.67, 1.45], "O92": [6.86, 8.36, 4.95], "O94": [0.91, 7.67, 6.74], "O95": [3.08, 8.28, 2.05], "O100": [7.06, 8.34, 7.97], "O102": [8.55, 7.27, 10.36], "O104": [0.54, 4.84, 6.22], "O105": [5.38, 2.19, 7.16], "O108": [4.63, 4.24, 8.62], "O110": [10.79, 7.65, 2.17], "C111": [2.26, 8.28, 7.06]}}, {"charge": "−3", "unpaired_electrons": 1, "carriers": "on or beside the defect", "lowest_of_the_charges_tried_at_fermi_levels": "above 4.66 eV", "formation_energy_in_r2scan_ev": 14.32, "correction_included_in_hse06_ev": 1.29, "bonds_of_the_added_C": "Al at 1.94, Al at 2.01, Al at 2.02, Al at 2.11 Å", "atoms_with_most_spin": [{"atom": "C111", "spin": 0.77}], "unpaired_electrons_tried_in_either_method": [1], "starts": {"HSE06": 1, "r²SCAN": 40}, "largest_force_ev_per_angstrom": 0.019, "relaxed_positions_of_atoms_that_moved_over_0.15_angstrom": {"Al3": [2.36, 4.02, 1.63], "Al4": [3.21, 3.36, 9.43], "Al5": [-0.51, 8.58, 6.44], "Al7": [2.78, 7.93, 4.26], "Al9": [10.03, 8.28, 10.11], "Al10": [8.04, 2.02, 9.41], "Al13": [0.42, 6.42, 5.13], "Al20": [8.31, 7.21, 4.26], "Al22": [5.9, 7.19, 3.26], "Al23": [2.88, 0.0, 9.32], "Al24": [0.39, 5.79, 2.16], "Al25": [1.46, 1.55, 7.52], "Al27": [2.67, 7.59, 8.88], "Al28": [8.01, 6.09, 1.18], "Al31": [9.76, 3.8, 4.09], "Al32": [2.25, 9.74, 6.45], "Al33": [5.88, 10.16, 9.84], "Al34": [0.97, 1.56, 2.72], "Al37": [9.47, 3.8, 7.27], "Al41": [7.02, 7.41, 9.47], "Al42": [10.03, 1.08, 5.72], "O45": [9.72, 5.78, 3.93], "O47": [1.0, 10.99, 6.17], "O48": [9.64, 8.8, 8.46], "O49": [5.4, 10.19, 6.37], "O54": [1.95, 6.21, 4.13], "O61": [2.46, 10.06, 0.4], "O62": [8.8, 0.74, 4.45], "O65": [8.9, 0.42, 9.43], "O67": [3.37, 9.51, 4.99], "O68": [7.59, 0.38, 1.86], "O69": [6.42, 5.82, 9.78], "O70": [4.34, 6.91, 4.23], "O71": [0.69, 4.02, 2.55], "O72": [6.76, 0.4, 8.55], "O75": [3.52, 4.02, 3.19], "O76": [10.19, 2.19, 7.15], "O77": [5.32, 6.44, 12.31], "O78": [8.73, 10.04, 6.44], "O79": [3.11, 0.69, 7.36], "O81": [7.66, 7.17, 2.5], "O86": [9.1, 7.11, 5.93], "O89": [6.13, 8.56, 10.46], "O90": [5.33, 0.4, 0.67], "O92": [6.87, 8.39, 5.07], "O93": [0.36, 2.27, 4.23], "O94": [2.33, 9.12, 8.15], "O95": [2.92, 8.35, 2.33], "O99": [4.49, 10.11, 8.9], "O102": [8.57, 7.25, 10.37], "O104": [0.55, 4.94, 6.15], "O106": [2.19, 3.2, 7.89], "O107": [1.2, 7.47, 9.94], "O108": [4.5, 4.34, 8.64], "O110": [10.76, 7.6, 2.2], "C111": [1.24, 8.18, 5.68]}}]}